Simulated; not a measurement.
{"series": "Capture at the levels of S_O–Ti_Hf in monoclinic HfO₂", "what_changes": "the charge", "about": "These values are gathered from the members' own records, and the series may have further members that aren't given here. A pair of members is compared in the methods that have both. The methods disagree on it if two put it in opposite orders, each by more than any stated margin, and it's otherwise too close to tell if one is within that margin. Signs are counted likewise. A percentage is null where the mean size is within the margin. Agreement between methods doesn't show that they're right.", "quantities": [{"quantity": "the level above the valence band, in eV", "methods_and_checks": ["DFT, in supercells of 120 to 224 sites, with the screened hybrid HSE06, r²SCAN with 1/ε∞ of exact exchange (DD-r²SCAN), the middle-range hybrid HISS and plain r²SCAN. Each has its own band edges and its own curves, along the line between the two charges' minima. A small v is a vacancy. HSE06's levels passed their lab check, missing 55 measured ones, mostly in Si, Ge and GaN, by 0.13 eV on average (10% of the gap), while HISS's and r²SCAN's failed it. HSE06's differences within a host missed by 0.14 eV, nearly their own mean size, its only three in oxides were about 0.4 eV too shallow, and no gate oxide or silicon nitride was checked."], "members": [{"member": "(+3/+2)", "note": "It lies on site 2 of O's 2 kinds (3 Hf at a mean 2.08 Å in the crystal). +3 is never the stable charge. Its own record has further notes. In S_O–Ti_Hf(+3), S has left its site. In S_O–Ti_Hf(+2), S has left its site.", "DD-r²SCAN": 1.41, "HISS": 1.44, "r²SCAN": 0.36}, {"member": "(+1/0)", "note": "It lies on site 2 of O's 2 kinds (3 Hf at a mean 2.08 Å in the crystal). +1 is never the stable charge.", "HSE06": 1.44, "DD-r²SCAN": 1.82, "HISS": 1.86, "r²SCAN": 0.8}, {"member": "(0/-1)", "note": "It lies on site 2 of O's 2 kinds (3 Hf at a mean 2.08 Å in the crystal).", "HSE06": 3.81, "DD-r²SCAN": 4.14, "HISS": 4.03, "r²SCAN": 3.34}]}, {"quantity": "the mean of the two charges' relaxation energies, in eV", "methods_and_checks": ["DFT, in supercells of 120 to 224 sites, with the screened hybrid HSE06, r²SCAN with 1/ε∞ of exact exchange (DD-r²SCAN), the middle-range hybrid HISS and plain r²SCAN. Each has its own band edges and its own curves, along the line between the two charges' minima. A small v is a vacancy. These missed their lab check: 20 in HSE06, mostly in GaN, were too large by 0.17 eV on average (53% of their mean), as an offset and not a factor, though changes within a host were good to 28%."], "members": [{"member": "(+3/+2)", "note": "It lies on site 2 of O's 2 kinds (3 Hf at a mean 2.08 Å in the crystal). +3 is never the stable charge. Its own record has further notes. In S_O–Ti_Hf(+3), S has left its site. In S_O–Ti_Hf(+2), S has left its site. r²SCAN's rests on an extended curve.", "HSE06": 1.06, "DD-r²SCAN": 1.1, "HISS": 1.18, "r²SCAN": 0.93}, {"member": "(+1/0)", "note": "It lies on site 2 of O's 2 kinds (3 Hf at a mean 2.08 Å in the crystal). +1 is never the stable charge.", "HSE06": 1.28, "DD-r²SCAN": 1.3, "HISS": 1.35, "r²SCAN": 1.08}, {"member": "(0/-1)", "note": "It lies on site 2 of O's 2 kinds (3 Hf at a mean 2.08 Å in the crystal).", "HSE06": 0.89, "DD-r²SCAN": 0.92, "HISS": 0.98, "r²SCAN": 0.78}], "agreement": {"margin": 0.03, "all methods": {"on_each_member's_sign": {"disagree": 0}, "on_each_pair's_order": {"disagree": 0}}, "DD-r²SCAN against HSE06": {"on_each_member's_sign": {"disagree": 0}, "on_each_pair's_order": {"disagree": 0}, "mean_difference": 0.03, "mean_absolute_difference_as_percent_of_the_mean_size": 2.8, "mean_absolute_difference_in_changes_between_members_as_percent_of_their_mean_size": 5.1}, "HISS against HSE06": {"on_each_member's_sign": {"disagree": 0}, "on_each_pair's_order": {"disagree": 0}, "mean_difference": 0.0933, "mean_absolute_difference_as_percent_of_the_mean_size": 8.7, "mean_absolute_difference_in_changes_between_members_as_percent_of_their_mean_size": 12.8}, "r²SCAN against HSE06": {"on_each_member's_sign": {"disagree": 0}, "on_each_pair's_order": {"disagree": 0}, "mean_difference": -0.147, "mean_absolute_difference_as_percent_of_the_mean_size": 13.6, "mean_absolute_difference_in_changes_between_members_as_percent_of_their_mean_size": 23.1}}}, {"quantity": "the classical barrier to capturing an electron, in eV, where the level is in the gap and the curves give one under 2.5", "methods_and_checks": ["DFT, in supercells of 120 to 224 sites, with the screened hybrid HSE06, r²SCAN with 1/ε∞ of exact exchange (DD-r²SCAN), the middle-range hybrid HISS and plain r²SCAN. Each has its own band edges and its own curves, along the line between the two charges' minima. A small v is a vacancy. These missed their lab check: half of 16 in HSE06 were 0.12 to 2.3 eV where the measured activation energy is under 0.09, so a high one doesn't show that the real capture is slow."], "members": [{"member": "(+3/+2)", "note": "It lies on site 2 of O's 2 kinds (3 Hf at a mean 2.08 Å in the crystal). +3 is never the stable charge. Its own record has further notes. In S_O–Ti_Hf(+3), S has left its site. In S_O–Ti_Hf(+2), S has left its site. HSE06's is over 2.5."}, {"member": "(+1/0)", "note": "It lies on site 2 of O's 2 kinds (3 Hf at a mean 2.08 Å in the crystal). +1 is never the stable charge."}, {"member": "(0/-1)", "note": "It lies on site 2 of O's 2 kinds (3 Hf at a mean 2.08 Å in the crystal).", "r²SCAN": 0.07}]}, {"quantity": "the classical barrier to capturing a hole, in eV, where the level is in the gap and the curves give one under 2.5", "methods_and_checks": ["DFT, in supercells of 120 to 224 sites, with the screened hybrid HSE06, r²SCAN with 1/ε∞ of exact exchange (DD-r²SCAN), the middle-range hybrid HISS and plain r²SCAN. Each has its own band edges and its own curves, along the line between the two charges' minima. A small v is a vacancy. These missed their lab check: half of 16 in HSE06 were 0.12 to 2.3 eV where the measured activation energy is under 0.09, so a high one doesn't show that the real capture is slow."], "members": [{"member": "(+3/+2)", "note": "It lies on site 2 of O's 2 kinds (3 Hf at a mean 2.08 Å in the crystal). +3 is never the stable charge. Its own record has further notes. In S_O–Ti_Hf(+3), S has left its site. In S_O–Ti_Hf(+2), S has left its site.", "HSE06": 0.0, "DD-r²SCAN": 0.04, "HISS": 0.03, "r²SCAN": 0.08}, {"member": "(+1/0)", "note": "It lies on site 2 of O's 2 kinds (3 Hf at a mean 2.08 Å in the crystal). +1 is never the stable charge. HSE06's and HISS's rest on an extended curve.", "HSE06": 0.09, "r²SCAN": 0.0}, {"member": "(0/-1)", "note": "It lies on site 2 of O's 2 kinds (3 Hf at a mean 2.08 Å in the crystal). HSE06's is over 2.5."}]}]}